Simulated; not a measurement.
{"formula": "Rb2WSCl5", "space_group": "I4mm", "property": "a calculation that gave no result", "of": {"calculation": "magnetocrystalline anisotropy", "settings": {"functional": "r2SCAN", "self-consistent": false}}, "method": {"name": "magnetocrystalline anisotropy, for the crystal as relaxed in r²SCAN+U+rVV10 (U = 3 eV on W)", "program": "dft"}, "notes": ["The remaining notes are on the crystal's structure and ground state.", "The magnetic orders were compared without spin–orbit coupling, which is strong on W, and can change which is lowest.", "r²SCAN+U+rVV10 can choose the wrong magnetic order, or give one to a crystal that really has none.", "A U can give moments to a compound with one d electron that really has none, as it does the metal SrVO₃, and VO₂, whose ions really pair."], "caution": "The crystal's structure or ground state is in some doubt; see the notes after the results.", "structure": {"cell": {"a": 7.118, "c": 9.555}, "sites": [["Rb", "4b", 0, 0.5, 0], ["W", "2a", 0, 0, 0.2232], ["S", "2a", 0, 0, -0.0017], ["Cl", "2a", 0, 0, 0.4862], ["Cl", "8c", 0.2381, 0.2381, 0.2504]], "relaxed_in": "r²SCAN+U+rVV10 (U = 3 eV on W)", "starting_structure": "a calculated one from the Alexandria database"}, "ground_state": {"method": "r²SCAN+U+rVV10", "program": "dft", "energy_above_hull_meV_per_atom": 41, "magnetic_order": "antiferromagnetic"}, "notes_on_the_results": {"notes": ["The anisotropy is not settled, since the spins' response to spin–orbit coupling could not be solved in second variation. Self-consistent runs, which don't need that response, weren't made.", "The remaining notes are on the crystal's structure and ground state.", "The gap in r²SCAN+U+rVV10 may be too narrow, but a U on Mo or W can also open a gap in a crystal that is really a metal."]}, "run_times": {"this_calculation": ["r²SCAN single point with force-theorem magnetic anisotropy, stopped by an error (18 atoms, 32 k-points, spin-polarised): 2.3 min on 16 vCPUs (Intel Xeon).", "r²SCAN single point (18 atoms, 32 k-points, spin-polarised): 2.8 min on 4 vCPUs (Intel Xeon).", "pymatgen, Ewald sums of magnetic dipoles: 2 s on 4 vCPUs (AMD EPYC).", "Together these used 48 vCPU-minutes."]}}